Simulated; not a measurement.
{"formula": "Si", "crystal": "Si", "space_group": "Fd-3m", "property": "how much a point defect lowers the lattice thermal conductivity", "of": {"defect": "N between the atoms", "charge": 1, "unpaired_electrons": 0, "masses_amu": {"N": 14.0}, "1e20_per_cm3_as_percent_of_the_atoms": 0.2}, "series": ["Defects between the atoms in Si, at a charge of +1, as scatterers of heat", "N between the atoms in Si, at each charge, as a scatterer of heat", "N between the atoms in different crystals, at a charge of +1, as a scatterer of heat"], "method": {"programs": "VASP 6.6.1 for the forces, phono3py 4.13 for three-phonon scattering and the Boltzmann equation, FourPhonon 1.3 for four-phonon scattering, and our own scripts for the sum over the three lowest branches, isotope scattering (by Tamura's formula), relaxations, force constants and T-matrix", "steps": ["The defect's spin and starting structure were taken from a separate search of ours in VASP, among several structures. By that search's energies in r²SCAN, set against HSE06's band edges, this is its stable charge for Fermi levels from 0 to 0.5 eV above the valence-band top, in a gap of 1.14 eV.", "It was relaxed in r²SCAN in supercells of 64 and 216 sites, and from r²SCAN's structure in HSE06 and in PBEsol in 64, each at that method's own lattice constants, in a uniform background charge. Since one k-point can distort a defect in the small supercell, r²SCAN relaxed it there with 4 symmetric ones, and the force that one alone then leaves was taken out of the other two methods' relaxations. Its distances and stretching constants are given for the large supercell in r²SCAN, and for the small one in the other two.", "In each of those, force constants were calculated for the guest and its first neighbours, and for any far-moved or spin-bearing atoms and their neighbours, by moves of ±0.02 Å, with symmetry used for equivalent atoms. In r²SCAN's small supercell that was done for the nearest 16 atoms, out to about the second neighbours, and every method takes the outer ones' part from there. HSE06 and PBEsol take the change from the small supercell to the large one from r²SCAN. Further out, to about 11 Å, the change in the force constants comes from the defect's strain and the pure crystal's third-order constants.", "Each phonon's rate of scattering is the T-matrix's, which holds to all orders for one defect in an endless crystal (after Mingo and others, 2010). It's averaged over the defect's orientations, multiplied by the concentration, and added to the phonon's other rates. A rate that is given for a frequency is a weighted mean over the phonons within about 12% of it, each scaled to it as the fourth power (or within about 20% and as the square, for the pure crystal's). So near a sharp resonance it can be far from the rate at that very frequency. Mass and bonds interfere, so their separate parts don't add up to the whole. A resonance here is a frequency at which one scattering channel's phase shift rises through an odd multiple of π/2, where that channel scatters as strongly as it can. It may be sharp or very broad, and is counted only if the shift goes on by at least 0.1π before it falls back. The shifts are found with the crystal's spectrum smoothed over about 0.2% of its highest frequency, so a resonance that needs a sharper feature of that spectrum, such as a flat band's edge, isn't counted. In 200 tests on coarser grids of frequencies and wavevectors, 96% gave the same result within 3%. In the others the lowest resonance moved by up to 60%, or was found on only one grid.", "The pure crystal was relaxed in each method, at 0 K and with no thermal expansion. HSE06's was relaxed in r²SCAN with the hybrid's change in the forces and stress added, as found in a supercell of 64 atoms.", "Its harmonic force constants come from moving each atom by ±0.02 Å, in r²SCAN in a supercell of 216 atoms. HSE06's and PBEsol's are those, plus the method's own difference from r²SCAN in 64 atoms. Each supercell has one k-point, away from Γ, and a cutoff of 420 eV.", "Its third- and fourth-order constants were fitted to the forces in small, randomly shaken supercells, in r²SCAN and in PBEsol. HSE06 has no fit of its own. It takes r²SCAN's, with the third order multiplied by 1.02, the ratio of the two methods' cubic forces in one shaken supercell.", "The conductivity is the lattice's alone, with three-phonon, four-phonon and natural isotope scattering, and is a mean over directions unless one is named. Relaxation times were summed over a mesh of 29,791 wavevectors, except in the three lowest branches, which our own script summed over 6,000 distinct ones that crowd towards Γ. There the three- and four-phonon rates are interpolated, with the three-phonon ones near Γ calculated on meshes two and four times as fine. For longer waves than were calculated, both are taken to fall as the square of the frequency. What the full solution of the Boltzmann equation adds to the relaxation times' result was taken from a mesh of 9,261 wavevectors, and the tunnelling between branches was added."], "known_error": "This method missed our pass mark against measurements at 300 K. For 11 impurities that give few free carriers, r²SCAN's added thermal resistivity is typically off by a factor of 1.6, either way, where the mark was 1.5. The worst three are off by 2.5 to 3, and the conductivity itself typically by 22%. Of 21 pairs of their samples that differ clearly, 15 are in the right order. A twelfth impurity gave no result. No interstitial is in that check. It's much worse for dopants that give free carriers. For five in Si, 3C-SiC and GaN, the measured added resistivity is typically four times r²SCAN's, and can be far more, probably because the carriers' own scattering is left out. So these values aren't those of a crystal with that many free carriers. The change in the force constants is cut off beyond the nearest atoms, in every method alike. Against r²SCAN's own forces for a frozen sound wave, on ten dopants, that put the bonds' part of the scattering off by about 10% in the middle of the acoustic band, and by a typical factor of 1.5 (2.7 at worst) at the lowest frequencies tested, either way. Against published calculations of 12 defects, r²SCAN's added resistivity is within 40% for nine. For three shallow dopants it's about two to four times smaller than theirs, which we haven't explained."}, "results": {"r²SCAN": {"mean_conductivity_at_300_K_without_free_carriers_W_per_m_K": {"pure": 159, "1e17 per cm³": 158, "1e18 per cm³": 153, "1e19 per cm³": 127, "1e20 per cm³": 64.7, "1e21 per cm³": 19.4}, "defects_per_cm3_that_lower_it_by": {"a tenth": 3.5e+18, "half": 6e+19}, "with_1e20_defects_per_cm3": {"fall_at_300_K_percent": 59, "added_thermal_resistivity_at_300_K_m_K_per_kW": 9.2, "conductivity_at_300_K_with_part_of_the_scattering_W_per_m_K": {"the change of the bonds alone, as if the guest had no mass": 67.1}, "other_conductivities_W_per_m_K": {"at 200 K": {"pure": 285, "with_defects": 87.2}, "at 400 K": {"pure": 110, "with_defects": 52.8}, "at 600 K": {"pure": 67.1, "with_defects": 38.7}, "with boundaries that limit free paths to 20 nm, at 300 K": {"pure": 17.9, "with_defects": 13.5}, "with boundaries that limit free paths to 100 nm, at 300 K": {"pure": 46.2, "with_defects": 25.9}, "with boundaries that limit free paths to 1000 nm, at 300 K": {"pure": 95.0, "with_defects": 38.3}}, "below_which_half_of_the_heat_is_carried_by_relaxation_times_at_300_K": {"frequency_THz": {"pure": 3.1}, "free_path_nm": {"pure": 370}}, "mean_scattering_rates_of_phonons_at_300_K_per_ns": {"1 THz": {"in_the_pure_crystal": 0.95}, "1.5 THz": {"in_the_pure_crystal": 2.5}, "2 THz": {"in_the_pure_crystal": 5.5}, "3 THz": {"in_the_pure_crystal": 14}, "4 THz": {"in_the_pure_crystal": 41}, "6 THz": {"in_the_pure_crystal": 53}}}, "lowest_resonance": {"frequency_THz": 2.2}, "the_guest's_neighbours": [{"to": "1 Si", "distance_Å": 1.69, "stretching_constant_eV_per_Å2": 23.0}, {"to": "2 Si", "distance_Å": 1.79, "stretching_constant_eV_per_Å2": 12.3}], "principal_stiffnesses_against_moving_that_atom_alone_eV_per_Å2": {"N": [3.5, 26.8, 30.0]}}, "HSE06": {"mean_conductivity_at_300_K_without_free_carriers_W_per_m_K": {"pure": 167, "1e17 per cm³": 167, "1e18 per cm³": 162, "1e19 per cm³": 136, "1e20 per cm³": 72.0, "1e21 per cm³": 22.9}, "defects_per_cm3_that_lower_it_by": {"a tenth": 4e+18, "half": 6.8e+19}, "with_1e20_defects_per_cm3": {"fall_at_300_K_percent": 57, "added_thermal_resistivity_at_300_K_m_K_per_kW": 7.9, "conductivity_at_300_K_with_part_of_the_scattering_W_per_m_K": {"the change of the bonds alone, as if the guest had no mass": 74.3}, "other_conductivities_W_per_m_K": {"at 200 K": {"pure": 302, "with_defects": 99.8}, "at 400 K": {"pure": 116, "with_defects": 58.1}, "at 600 K": {"pure": 70.9, "with_defects": 42.1}, "with boundaries that limit free paths to 20 nm, at 300 K": {"pure": 18.1, "with_defects": 13.6}, "with boundaries that limit free paths to 100 nm, at 300 K": {"pure": 46.6, "with_defects": 26.0}, "with boundaries that limit free paths to 1000 nm, at 300 K": {"pure": 97.0, "with_defects": 39.3}}, "below_which_half_of_the_heat_is_carried_by_relaxation_times_at_300_K": {"frequency_THz": {"pure": 3.0}, "free_path_nm": {"pure": 440}}, "mean_scattering_rates_of_phonons_at_300_K_per_ns": {"1 THz": {"in_the_pure_crystal": 0.88}, "1.5 THz": {"in_the_pure_crystal": 2.3}, "2 THz": {"in_the_pure_crystal": 5.0}, "3 THz": {"in_the_pure_crystal": 13}, "4 THz": {"in_the_pure_crystal": 39}, "6 THz": {"in_the_pure_crystal": 56}}}, "lowest_resonance": {"frequency_THz": 2.4}, "the_guest's_neighbours": [{"to": "1 Si", "distance_Å": 1.69, "stretching_constant_eV_per_Å2": 24.0}, {"to": "2 Si", "distance_Å": 1.78, "stretching_constant_eV_per_Å2": 12.7}], "principal_stiffnesses_against_moving_that_atom_alone_eV_per_Å2": {"N": [3.7, 27.4, 31.6]}}, "PBEsol": {"mean_conductivity_at_300_K_without_free_carriers_W_per_m_K": {"pure": 127, "1e17 per cm³": 127, "1e18 per cm³": 122, "1e19 per cm³": 99.6, "1e20 per cm³": 52.0, "1e21 per cm³": 16.4}, "defects_per_cm3_that_lower_it_by": {"a tenth": 2.9e+18, "half": 5.9e+19}, "with_1e20_defects_per_cm3": {"fall_at_300_K_percent": 59, "added_thermal_resistivity_at_300_K_m_K_per_kW": 11, "conductivity_at_300_K_with_part_of_the_scattering_W_per_m_K": {"the change of the bonds alone, as if the guest had no mass": 54.0}, "other_conductivities_W_per_m_K": {"at 200 K": {"pure": 231, "with_defects": 70.6}, "at 400 K": {"pure": 87.3, "with_defects": 42.0}, "at 600 K": {"pure": 52.9, "with_defects": 30.5}, "with boundaries that limit free paths to 20 nm, at 300 K": {"pure": 15.3, "with_defects": 11.6}, "with boundaries that limit free paths to 100 nm, at 300 K": {"pure": 36.2, "with_defects": 21.1}, "with boundaries that limit free paths to 1000 nm, at 300 K": {"pure": 73.1, "with_defects": 30.7}}, "below_which_half_of_the_heat_is_carried_by_relaxation_times_at_300_K": {"frequency_THz": {"pure": 2.6}, "free_path_nm": {"pure": 540}}, "mean_scattering_rates_of_phonons_at_300_K_per_ns": {"1.5 THz": {"in_the_pure_crystal": 2.8}, "2 THz": {"in_the_pure_crystal": 6.3}, "3 THz": {"in_the_pure_crystal": 21}, "4 THz": {"in_the_pure_crystal": 66}, "6 THz": {"in_the_pure_crystal": 84}}}, "lowest_resonance": {"frequency_THz": 1.9}, "the_guest's_neighbours": [{"to": "1 Si", "distance_Å": 1.71, "stretching_constant_eV_per_Å2": 21.2}, {"to": "2 Si", "distance_Å": 1.78, "stretching_constant_eV_per_Å2": 12.9}], "principal_stiffnesses_against_moving_that_atom_alone_eV_per_Å2": {"N": [2.7, 27.4, 27.5]}}}, "structure": {"host": {"cell_in_Å": {"r²SCAN": {"a": 5.44}, "HSE06": {"a": 5.432}, "PBEsol": {"a": 5.436}}, "sites_in_r²SCAN": [["Si", "8a", 0.125, 0.125, 0.125]], "origin_choice": 2, "starting_structure": "a measured one from the Crystallography Open Database"}, "the_guest's_place_in_r²SCAN_as_fractions_of_the_cell": [0.625, 0.125, 0.818], "nearby_atoms_in_r²SCAN_in_Å_from_the_guest_with_x_along_a_and_y_in_the_plane_of_a_and_b": [["N", 0.0, 0.0, 0.0], ["Si", 0.0, 0.0, -1.69], ["Si", 1.2, -1.2, 0.56], ["Si", -1.2, 1.2, 0.56], ["Si", 2.76, 0.04, 1.76], ["Si", -0.04, -2.76, 1.76], ["Si", 0.04, 2.76, 1.76], ["Si", -2.76, -0.04, 1.76], ["Si", 1.47, 1.48, -2.62], ["Si", -1.48, -1.47, -2.62], ["Si", 1.39, 1.39, 3.11], ["Si", -1.39, -1.39, 3.11], ["Si", 2.55, -2.55, -1.03], ["Si", -2.55, 2.55, -1.03], ["Si", 2.72, 2.72, -1.04], ["Si", -2.72, -2.72, -1.04]]}, "notes": {"on all the methods": ["These values are for this defect alone, spread at random, with no clusters or precipitates. The higher concentrations may be far more than the crystal can dissolve.", "A charged defect comes with free carriers or with other defects that balance its charge, and their own scattering is left out, as is any heat that carriers conduct. For a shallow dopant, the free carriers can scatter more than the dopant does.", "Spin–orbit coupling is left out.", "In r²SCAN, the added resistivity at 1e20 per cm³ changes by 2.4% without the finest mesh of wavevectors, by relaxation times, and by 2.4% if the second neighbours' own force constants come from the strain alone.", "In the small supercell, one k-point leaves a force of up to 0.32 eV/Å in r²SCAN on the structure that was relaxed with several. So the defect feels its periodic images strongly there, and the other methods' differences from r²SCAN are less sure.", "The pure crystal's own force constants and scattering rates were calculated once beforehand, in 83 core-hours, which the runs below leave out.", "VASP prints its BRMIX warning once in a charged cell's first, rough run, since that starts from neutral atoms' density. That one is harmless."], "on r²SCAN": ["An atom beside the defect is held so loosely that it would move by 0.16 Å (root mean square) along its softest direction at 300 K, against 0.07 Å in the pure crystal. Harmonic force constants describe that poorly, so these values are rough.", "Left free, it lost some of the symmetry of r²SCAN's structure in the small supercell, but gained only 2 meV by that. The single k-point lacks that symmetry too and is the likely cause, so it was relaxed again with the symmetry held, and that is the structure used."], "on HSE06": ["Left free, it lost some of the symmetry of r²SCAN's structure in the small supercell, but gained under 1 meV by that. The single k-point lacks that symmetry too and is the likely cause, so it was relaxed again with the symmetry held, and that is the structure used."], "on PBEsol": ["An atom beside the defect is held so loosely that it would move by 0.18 Å (root mean square) along its softest direction at 300 K, against 0.08 Å in the pure crystal. Harmonic force constants describe that poorly, so these values are rough.", "Left free, it lost some of the symmetry of r²SCAN's structure in the small supercell, but gained under 1 meV by that. The single k-point lacks that symmetry too and is the likely cause, so it was relaxed again with the symmetry held, and that is the structure used."]}, "run_times": ["r²SCAN relaxation in VASP, 3 runs (65 to 217 atoms): 308 to 1,461 s each on 32 vCPUs (AMD EPYC).", "r²SCAN relaxation in VASP (65 atoms): 53 s on 16 vCPUs (AMD EPYC).", "r²SCAN force constants in VASP (65 atoms): 1,434 s on 16 vCPUs (AMD EPYC).", "the change in the force constants, and the supercell's stability, 4 runs: 1 to 3 s each on 4 vCPUs (AMD EPYC).", "r²SCAN force constants in VASP, 4 runs (217 atoms): 1,134 to 2,125 s each on 32 vCPUs (AMD EPYC).", "the change in the force constants, matched between the supercells, 3 runs: 1 to 2 s each on 4 vCPUs (Intel Xeon).", "the T-matrix, and the Boltzmann equation in phono3py, 3 runs: 241 to 398 s each on 16 vCPUs (AMD EPYC, Intel Xeon).", "the scattering's phase shifts, for any resonances, 3 runs: 47 to 86 s each on 16 vCPUs (AMD EPYC, Intel Xeon).", "HSE06 relaxation in VASP, 2 runs (65 atoms): 232 to 414 s each on 16 vCPUs (AMD EPYC).", "HSE06 force constants in VASP (65 atoms): 1,339 s on 16 vCPUs (Intel Xeon).", "PBEsol relaxation in VASP, 2 runs (65 atoms): 62 to 81 s each on 16 vCPUs (AMD EPYC, Intel Xeon).", "PBEsol force constants in VASP (65 atoms): 297 s on 16 vCPUs (AMD EPYC)."]}